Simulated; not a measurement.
{"formula": "Sr2MnGe2O7", "space_group": "P-42_1m", "property": "Raman spectrum", "method": {"name": "harmonic modes at Γ, from force constants by displacements in r²SCAN+U, and Born charges and Raman tensors by perturbation theory in PBEsol, with Placzek's formula for a powder's areas at 532 nm and 300 K, off resonance", "program": "The DFT code, with our own scripts for the modes, their symmetries and their areas", "known_error": "In our tests on 11 magnets with a gap, ten of them with a U, half of 62 measured Raman lines were met within 1.2%, and nine in ten within 3.8%."}, "notes": ["Strongest means of largest area. Widths aren't calculated, and a narrow line may stand taller.", "At third order the DFT code takes a magnet only in a GGA without a U, whose gap is usually far too narrow, and the response may then be several times too large. So the lines' areas, the permittivity and any longitudinal frequency are unsettled, and nothing that rests on them counts as a value.", "Only a few kinds of bond are examined in naming a mode's motion, so it may also stretch others.", "Scattering by magnons is left out.", "The remaining notes are on the crystal's structure and ground state.", "In our tests on oxides of divalent Mn or Ni, the gap in r²SCAN with a U was mostly too narrow, by up to 1.8 eV.", "r²SCAN+U can choose the wrong magnetic order, or give one to a crystal that really has none."], "caution": "Some of these results are doubtful; see the notes after them.", "structure": {"cell": {"a": 8.294, "c": 5.32}, "sites": [["Sr", "4e", 0.1661, 0.6661, 0.4939], ["Mn", "2a", 0, 0, 0], ["Ge", "4e", 0.359, 0.859, 0.0565], ["O", "2c", 0, 0.5, 0.8127], ["O", "4e", 0.3614, 0.8614, 0.7327], ["O", "8f", 0.0806, 0.1843, 0.7835]], "relaxed_in": "r²SCAN+U (U = 1.7 eV on Mn)", "starting_structure": "a calculated one from the Materials Project"}, "values": {"lines_allowed_by_symmetry": 45, "strongest_line_cm-1": null, "strongest_line_percent_of_area": null, "strongest_line_efficiency_1e-9_per_cm_per_sr": null, "total_efficiency_1e-9_per_cm_per_sr": null, "lines": [{"frequency_cm-1": 60, "symmetry": "B1", "area_percent_of_strongest": null, "kinetic_energy_and_motion": "Sr 85%"}, {"frequency_cm-1": 60, "symmetry": "E", "area_percent_of_strongest": null, "kinetic_energy_and_motion": "Sr 38%, O 36%, Ge 15%"}, {"frequency_cm-1": 96, "symmetry": "E", "area_percent_of_strongest": null, "kinetic_energy_and_motion": "Sr 38%, Ge 28%, O 22%"}, {"frequency_cm-1": 98, "symmetry": "A1", "area_percent_of_strongest": null, "kinetic_energy_and_motion": "Sr 98%"}, {"frequency_cm-1": 105, "symmetry": "B1", "area_percent_of_strongest": null, "kinetic_energy_and_motion": "Ge 36%, O 32%, Mn 22%; turns Ge₂O₇ groups"}, {"frequency_cm-1": 108, "symmetry": "E", "area_percent_of_strongest": null, "kinetic_energy_and_motion": "Sr 46%, Ge 29%"}, {"frequency_cm-1": 109, "symmetry": "E", "area_percent_of_strongest": null, "kinetic_energy_and_motion": "Sr 65%"}, {"frequency_cm-1": 128, "symmetry": "E", "area_percent_of_strongest": null, "kinetic_energy_and_motion": "O 73%, Ge 20%"}, {"frequency_cm-1": 129, "symmetry": "B1", "area_percent_of_strongest": null, "kinetic_energy_and_motion": "Mn 49%, O 38%"}, {"frequency_cm-1": 131, "symmetry": "A1", "area_percent_of_strongest": null, "kinetic_energy_and_motion": "Sr 45%, Ge 32%, O 23%"}, {"frequency_cm-1": 135, "symmetry": "B2", "area_percent_of_strongest": null, "kinetic_energy_and_motion": "Sr 64%, Mn 21%"}, {"frequency_cm-1": 149, "symmetry": "A1", "area_percent_of_strongest": null, "kinetic_energy_and_motion": "Ge 47%, Sr 27%, O 26%; shifts Ge₂O₇ groups"}, {"frequency_cm-1": 149, "symmetry": "B2", "area_percent_of_strongest": null, "kinetic_energy_and_motion": "Mn 48%, Sr 26%"}, {"frequency_cm-1": 168, "symmetry": "E", "area_percent_of_strongest": null, "kinetic_energy_and_motion": "O 43%, Mn 30%"}, {"frequency_cm-1": 186, "symmetry": "E", "area_percent_of_strongest": null, "kinetic_energy_and_motion": "Sr 54%, O 36%"}, {"frequency_cm-1": 199, "symmetry": "B2", "area_percent_of_strongest": null, "kinetic_energy_and_motion": "Sr 61%, Ge 17%, O 17%"}, {"frequency_cm-1": 204, "symmetry": "A1", "area_percent_of_strongest": null, "kinetic_energy_and_motion": "O 47%, Sr 28%, Ge 25%; bends Ge₂O₇ groups"}, {"frequency_cm-1": 210, "symmetry": "B1", "area_percent_of_strongest": null, "kinetic_energy_and_motion": "O 99%; bends Ge₂O₇ groups"}, {"frequency_cm-1": 214, "symmetry": "B2", "area_percent_of_strongest": null, "kinetic_energy_and_motion": "O 53%, Ge 43%; bends Ge₂O₇ groups"}, {"frequency_cm-1": 222, "symmetry": "E", "area_percent_of_strongest": null, "kinetic_energy_and_motion": "Mn 43%, Ge 29%, O 25%"}, {"frequency_cm-1": 238, "symmetry": "E", "area_percent_of_strongest": null, "kinetic_energy_and_motion": "O 78%, Mn 16%; bends Ge₂O₇ groups"}, {"frequency_cm-1": 252, "symmetry": "A1", "area_percent_of_strongest": null, "kinetic_energy_and_motion": "O 97%; bends Ge₂O₇ groups"}, {"frequency_cm-1": 269, "symmetry": "E", "area_percent_of_strongest": null, "kinetic_energy_and_motion": "O 70%, Mn 16%; bends Ge₂O₇ groups"}, {"frequency_cm-1": 274, "symmetry": "B2", "area_percent_of_strongest": null, "kinetic_energy_and_motion": "O 73%, Ge 19%; bends Ge₂O₇ groups"}, {"frequency_cm-1": 297, "symmetry": "B1", "area_percent_of_strongest": null, "kinetic_energy_and_motion": "O 67%, Ge 32%; bends Ge₂O₇ groups"}, {"frequency_cm-1": 309, "symmetry": "E", "area_percent_of_strongest": null, "kinetic_energy_and_motion": "O 75%, Ge 24%; bends Ge₂O₇ groups"}, {"frequency_cm-1": 359, "symmetry": "A1", "area_percent_of_strongest": null, "kinetic_energy_and_motion": "O 66%, Ge 33%; bends Ge₂O₇ groups"}, {"frequency_cm-1": 394, "symmetry": "E", "area_percent_of_strongest": null, "kinetic_energy_and_motion": "O 91%; bends Ge₂O₇ groups"}, {"frequency_cm-1": 401, "symmetry": "B2", "area_percent_of_strongest": null, "kinetic_energy_and_motion": "O 88%; bends Ge₂O₇ groups"}, {"frequency_cm-1": 413, "symmetry": "B1", "area_percent_of_strongest": null, "kinetic_energy_and_motion": "O 76%, Mn 20%; bends Ge₂O₇ groups"}, {"frequency_cm-1": 437, "symmetry": "E", "area_percent_of_strongest": null, "kinetic_energy_and_motion": "O 72%, Mn 20%; stretches Mn–O"}, {"frequency_cm-1": 463, "symmetry": "A1", "area_percent_of_strongest": null, "kinetic_energy_and_motion": "O 81%, Ge 18%"}, {"frequency_cm-1": 476, "symmetry": "B2", "area_percent_of_strongest": null, "kinetic_energy_and_motion": "O 72%, Ge 21%; bends Ge₂O₇ groups"}, {"frequency_cm-1": 486, "symmetry": "E", "area_percent_of_strongest": null, "kinetic_energy_and_motion": "O 78%; bends Ge₂O₇ groups"}, {"frequency_cm-1": 503, "symmetry": "B2", "area_percent_of_strongest": null, "kinetic_energy_and_motion": "O 74%, Ge 24%; stretches Ge–O symmetrically"}, {"frequency_cm-1": 514, "symmetry": "A1", "area_percent_of_strongest": null, "kinetic_energy_and_motion": "O 81%, Ge 19%"}, {"frequency_cm-1": 710, "symmetry": "E", "area_percent_of_strongest": null, "kinetic_energy_and_motion": "O 91%; stretches Ge–O"}, {"frequency_cm-1": 712, "symmetry": "E", "area_percent_of_strongest": null, "kinetic_energy_and_motion": "O 83%, Ge 17%; stretches Ge–O antisymmetrically"}, {"frequency_cm-1": 718, "symmetry": "B1", "area_percent_of_strongest": null, "kinetic_energy_and_motion": "O 84%, Ge 16%; stretches Ge–O antisymmetrically"}, {"frequency_cm-1": 765, "symmetry": "B2", "area_percent_of_strongest": null, "kinetic_energy_and_motion": "O 95%; stretches Ge–O symmetrically"}, {"frequency_cm-1": 768, "symmetry": "A1", "area_percent_of_strongest": null, "kinetic_energy_and_motion": "O 95%; stretches Ge–O symmetrically"}, {"frequency_cm-1": 770, "symmetry": "E", "area_percent_of_strongest": null, "kinetic_energy_and_motion": "O 82%, Ge 18%; stretches Ge–O antisymmetrically"}, {"frequency_cm-1": 781, "symmetry": "B2", "area_percent_of_strongest": null, "kinetic_energy_and_motion": "O 79%, Ge 20%; stretches Ge–O antisymmetrically"}, {"frequency_cm-1": 789, "symmetry": "A1", "area_percent_of_strongest": null, "kinetic_energy_and_motion": "O 82%, Ge 18%; stretches Ge–O antisymmetrically"}, {"frequency_cm-1": 856, "symmetry": "E", "area_percent_of_strongest": null, "kinetic_energy_and_motion": "O 95%; stretches Ge–O antisymmetrically"}], "optical_modes_by_where_symmetry_allows_them": {"Raman": "10A1 + 7B1", "Raman and infrared": "10B2 + 18E", "neither Raman nor infrared": "6A2"}, "mean_electronic_permittivity_in_PBEsol": null}, "ground_state": {"method": "r²SCAN+U", "program": "dft", "energy_above_hull_meV_per_atom": 0, "magnetic_order": "antiferromagnetic"}, "notes_on_the_results": {"notes": ["By the unsettled areas, the line of largest area, at 768 cm⁻¹ and of symmetry A1, has an efficiency of 332 × 10⁻⁹ per cm and steradian, and 53% of the area of all the transverse lines. Together, they have 622 × 10⁻⁹ per cm and steradian.", "In the vibration at 768 cm⁻¹, with the largest move of an atom taken as 0.1 Å, the first-order changes of length include −0.01 to +0.11 Å for Ge–O (1.72 to 1.79 Å long, and changing most at 1.72), −0.04 Å for Mn–O (2.03 Å long) and −0.05 to 0.00 Å for Sr–O (2.57 to 2.85 Å long, and changing most at 2.62).", "For the three strongest lines by the unsettled areas, the sites with at least 15% of the kinetic energy are: O2 (53%) and O3 (42%) in the A1 line at 768 cm⁻¹; O3 (51%), O2 (31%) and Ge (18%) in the A1 line at 789 cm⁻¹; O2 (42%), O3 (30%) and Mn (16%) in the E line at 238 cm⁻¹. An element's sites are numbered in the structure's order.", "With a least direct gap of only 1.19 eV in PBEsol, the Raman strengths are rough, and in our test a gap of 1.2 eV gave ZnO the wrong strongest line. They grow fast as a gap narrows, so any error in the gap shows in them, and a laser of 2.33 eV that is near the real gap, or above it, gives other strengths, by resonance.", "Polar modes are given at their transverse frequencies, with only the Raman area that is scattered within about 15 cm⁻¹ of those. Their longitudinal and oblique waves scatter at other frequencies, up to 865 cm⁻¹, and are left out of the lines, the total and the shares.", "A separate calculation of its harmonic spectrum, by frozen waves, found no imaginary mode at its own wavevectors."]}, "run_times": {"this_property": ["r²SCAN+U finite-difference Γ-point phonons with their ground state (24 atoms, 54 k-points, spin-polarised): 2.1 min on one H100 GPU.", "PBEsol single point, 2 runs (24 atoms, spin-polarised): 20 s (24 k-points) and 33 s (54 k-points) on 4 vCPUs.", "PBEsol single point (24 atoms, 175 k-points, spin-polarised): 19 s on 16 vCPUs (AMD EPYC).", "PBEsol DFPT Raman tensors and χ⁽²⁾ with their ground state (24 atoms, 45 k-points, 96-point k-mesh for the field's response in a reduced basis, spin-polarised): 18 min on 16 vCPUs (AMD EPYC).", "PBEsol DFPT permittivity and Born charges with their ground state (24 atoms, 54 k-points, further k-points of its own for the field's response, spin-polarised): 90 s on 16 vCPUs (AMD EPYC).", "PBEsol single point with band energies, 2 runs (24 atoms, 175 k-points, spin-polarised): 26 s (bands at 9 k-points) and 38 s (bands at 43 k-points) on 16 vCPUs (AMD EPYC).", "Together these used 5.7 vCPU-hours and 2.1 min of an H100."]}}